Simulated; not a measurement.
{"guest": "Ag", "face": "Rh(100)", "about": "Ag in place of Rh, from the face inwards. That bears on whether it gathers at the face of a growing film of Rh, or is buried in it.", "method": "Plane-wave PAW DFT in VASP 6.6.1, with its usual datasets at 450 eV. rev-vdW-DF2 made the structures, from the proposals of the learned potential PET-MAD. RPBE, BEEF-vdW and r²SCAN+rVV10 are single points on those, with all lengths scaled to each one's own lattice. The face is an ideal one, in a small cell with no other defect, and energies are electronic unless they say otherwise. The slab is Rh48, 9.4 Å thick with its lowest 16 atoms held, in a cell of 0.58 nm² by 23 Å. Its k-mesh is 3×3 for structures and 5×5 for energies, which are extrapolated from a Gaussian smearing of 0.2 eV, and have a dipole correction. The slab's runs have no spin, and each state was tested for a magnet from one start in rev-vdW-DF2. Against rev-vdW-DF2's, lengths are +1.2% in RPBE, +1.2% in BEEF-vdW, -0.3% in r²SCAN+rVV10. The guest is counted from solid Ag, and the atom that it replaces from solid Rh.", "search": "One Rh atom was replaced in each of 3 of its planes. At each site, PET-MAD relaxed 32 starts up to 1.5 Å off the site, and DFT the lowest one or two that stayed within 2.4 Å of it and left the other atoms on theirs. Any structure in which whole planes of the film had slid was set aside, even if lower, since these values are for the unfaulted film. The guest may be lower between the atoms, on top of the face, or where a neighbour has filled the site, none of which is sought here, and nor is any barrier.", "known_errors": ["Our check against measurements, mostly quoted ones, had only lone atoms in pure metals, with no halogen and only two on a lattice site. It added the interstitials' zero-point energies. For the deepest H's energy against the enthalpy of solution in the bulk, in 14 cases (H), rev-vdW-DF2 was off by a mean 0.11 eV (24% of their mean size), and by 21% in the changes between them, which met our mark. The first figure is 42% in RPBE, 52% in BEEF-vdW and 23% in r²SCAN+rVV10. For the face's state against the deepest, beside the enthalpy of segregation, in 15 cases (C, S, Si and H), rev-vdW-DF2 was off by a mean 0.29 eV (23% of their mean size), and by 56% in the changes between them, which missed our mark. The first figure is 25% in RPBE, 25% in BEEF-vdW and 30% in r²SCAN+rVV10. Those on a lattice site were off by 0.70 eV (50%) and 0.75 eV (79%), against measurements that we had marked beforehand as weak.", "In random samples, the differences between a case's states and tops moved by a mean 0.01 eV (1% of their mean size) and at most 0.10 eV, in 174 cases, with two more k-points each way in rev-vdW-DF2. Lone atoms' formation energies then moved by a mean 0.01 eV (1% of their mean size) and at most 0.14 eV, in 171 cases. The Bader charges' grid wasn't tested.", "Our DFT code, a second code with its own datasets, differed on the energies between states and tops by a mean 0.02 eV (1% of their mean size) and at most 0.14 eV, in 122 cases, and in r²SCAN+rVV10 by a mean 0.02 eV (1% of their mean size) and at most 0.15 eV, in 122 cases. It didn't repeat the formation energies.", "On lattice sites, a larger slab moved those differences in rev-vdW-DF2 by a mean 0.11 eV (13% of their mean size) and at most 0.53 eV, in 18 cases, and the formation energies by a mean 0.09 eV (5% of their mean size) and at most 0.59 eV, in 20 cases.", "Between the atoms, a larger slab moved those differences in rev-vdW-DF2 by a mean 0.08 eV (4% of their mean size) and at most 0.37 eV, in 9 cases, and the formation energies by a mean 0.05 eV (4% of their mean size) and at most 0.20 eV, in 9 cases.", "With three times the starts, on the same potential, 1 of 119 states and 1 of 15 tops were new or over 0.05 eV lower."], "sites": [{"site_under_the_outermost_atoms_Å": 0.0, "the_guest_lies": "in the site", "formation_energy_eV": {"rev-vdW-DF2": -0.18, "RPBE": -0.16, "BEEF-vdW": -0.17, "r²SCAN+rVV10": -0.2, "range": "0.04 eV, 23% of their mean size", "signs": "agree"}, "energy_over_that_at_3.7_Å_eV": {"rev-vdW-DF2": -1.26, "RPBE": -1.25, "BEEF-vdW": -1.26, "r²SCAN+rVV10": -1.31, "range": "0.06 eV, 5% of their mean size", "signs": "agree"}, "in_rev-vdW-DF2": {"move_off_the_site_Å": 0.36, "height_over_the_clean_face's_outermost_atoms_Å": 0.36, "nearest_neighbours_Å": {"Rh": [2.78, 2.78, 2.78, 2.78, 2.88, 2.89, 2.89, 2.89]}, "bader_charge_e": 0.03, "largest_move_of_a_film_atom_Å": 0.06, "it_and_its_neighbours_Å": "Ag 0.00 0.00 0.36; Rh -1.95 -1.95 0.00; Rh -1.95 1.95 0.00; Rh 1.95 -1.95 0.00; Rh 1.95 1.95 0.00; Rh -1.89 0.00 -1.82; Rh 0.00 -1.89 -1.82; Rh 0.00 1.89 -1.82; Rh 1.89 0.00 -1.82"}}, {"site_under_the_outermost_atoms_Å": 1.8, "the_guest_lies": "in the site", "formation_energy_eV": {"rev-vdW-DF2": 1.21, "RPBE": 1.22, "BEEF-vdW": 1.17, "r²SCAN+rVV10": 1.24, "range": "0.07 eV, 6% of their mean size", "signs": "agree"}, "energy_over_that_at_3.7_Å_eV": {"rev-vdW-DF2": 0.13, "RPBE": 0.13, "BEEF-vdW": 0.09, "r²SCAN+rVV10": 0.12, "range": "0.04 eV, 34% of their mean size", "signs": "agree"}, "in_rev-vdW-DF2": {"move_off_the_site_Å": 0.01, "height_over_the_clean_face's_outermost_atoms_Å": -1.84, "nearest_neighbours_Å": {"Rh": [2.7, 2.7, 2.7, 2.7, 2.72, 2.72, 2.72, 2.72, 2.72, 2.72, 2.72, 2.72]}, "bader_charge_e": 0.06, "largest_move_of_a_film_atom_Å": 0.05, "it_and_its_neighbours_Å": "Ag 0.00 0.00 -1.84; Rh 0.00 1.93 0.05; Rh 0.00 -1.93 0.05; Rh -1.93 0.00 0.05; Rh 1.93 0.00 0.05; Rh -1.92 1.92 -1.81; Rh 1.92 1.92 -1.81; Rh -1.92 -1.92 -1.81; Rh 1.92 -1.92 -1.81; Rh -1.94 0.00 -3.76; Rh 1.94 0.00 -3.76; Rh 0.00 1.94 -3.76; Rh 0.00 -1.94 -3.76"}}, {"site_under_the_outermost_atoms_Å": 3.7, "the_guest_lies": "in the site", "formation_energy_eV": {"rev-vdW-DF2": 1.08, "RPBE": 1.09, "BEEF-vdW": 1.09, "r²SCAN+rVV10": 1.11, "range": "0.03 eV, 3% of their mean size", "signs": "agree"}, "in_rev-vdW-DF2": {"move_off_the_site_Å": 0.01, "height_over_the_clean_face's_outermost_atoms_Å": -3.73, "nearest_neighbours_Å": {"Rh": [2.74, 2.74, 2.74, 2.74, 2.74, 2.74, 2.74, 2.74, 2.74, 2.74, 2.74, 2.74]}, "bader_charge_e": 0.02, "largest_move_of_a_film_atom_Å": 0.06, "it_and_its_neighbours_Å": "Ag 0.00 0.00 -3.73; Rh 0.00 -1.93 -5.67; Rh -1.93 0.00 -5.67; Rh 0.00 1.93 -5.67; Rh 1.93 0.00 -5.67; Rh -1.94 1.94 -3.72; Rh -1.94 -1.94 -3.72; Rh 1.94 1.94 -3.72; Rh 1.94 -1.94 -3.72; Rh 0.00 1.92 -1.77; Rh -1.92 0.00 -1.77; Rh 0.00 -1.92 -1.77; Rh 1.92 0.00 -1.77"}}], "run_times": ["rev-vdW-DF2 single points on a crystal at several volumes in VASP, 2 runs (1 atoms): 347 to 361 s each on 16 vCPUs (AMD EPYC).", "RPBE single points on a crystal at several volumes in VASP, 2 runs (1 atoms): 27 to 28 s each on 16 vCPUs (AMD EPYC, Intel Xeon).", "BEEF-vdW single points on a crystal at several volumes in VASP, 2 runs (1 atoms): 242 to 414 s each on 16 vCPUs (AMD EPYC, Intel Xeon).", "r²SCAN+rVV10 single points on a crystal at several volumes in VASP, 2 runs (1 atoms): 82 to 118 s each on 16 vCPUs (AMD EPYC).", "a search with the learned potential PET-MAD, 4 runs (48 atoms): 31 to 73 s each on 16 vCPUs (AMD EPYC, Intel Xeon).", "rev-vdW-DF2 relaxation of a slab in VASP, with the learned potential PET-MAD choosing the steps, 5 runs (48 atoms): 539 to 966 s each on 16 vCPUs (AMD EPYC).", "rev-vdW-DF2 single point on a slab in VASP, with Bader's charges by critic2, 4 runs (48 atoms): 618 to 1,003 s each on 16 vCPUs (AMD EPYC, Intel Xeon).", "RPBE, BEEF-vdW and r²SCAN+rVV10 single points on a slab in VASP, 4 runs (48 atoms): 4,606 to 5,452 s each on 16 vCPUs (AMD EPYC, Intel Xeon).", "rev-vdW-DF2 test for spin in VASP, 4 runs (48 atoms): 1,621 to 6,662 s each on 16 vCPUs (AMD EPYC, Intel Xeon)."]}